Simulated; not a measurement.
{"formula": "Zn2GeO4", "space_group": "P4_122", "property": "effective masses", "method": {"name": "r²SCAN without spin–orbit coupling or phonons, as the bare bands' conductivity masses, averaged over each edge's carriers at 300 K", "program": "The DFT code and BoltzTraP2 26.3.1", "known_error": "In our tests against HSE06 with spin–orbit coupling, r²SCAN's mean masses were 8% off for the electrons of 12 semiconductors and 13% off for the holes of nine, which were mostly too light."}, "notes": ["A carrier's mass is the harmonic mean over directions.", "The distance to the next band is the least at one k-point, among the states within 0.1 eV of the edge.", "Values are capped at 50 mₑ. A heavier mass is only rough, and the interpolation's noise can make it far too light.", "The remaining notes are on the crystal's structure and ground state.", "The gap of an oxide of Zn, Cd, In or tetravalent Sn in r²SCAN is often half the real one."], "structure": {"cell": {"a": 5.935, "c": 8.256}, "sites": [["Zn", "4a", 0, 0.2427, 0], ["Zn", "4c", 0.2513, 0.2513, 0.375], ["Ge", "4b", 0.5, 0.2476, 0], ["O", "8d", 0.0326, 0.271, 0.7466], ["O", "8d", 0.2707, 0.4816, 0.9805]], "relaxed_in": "r²SCAN", "starting_structure": "a calculated one from the Open Quantum Materials Database"}, "values": {"electron_mass_mₑ": 0.27, "electron_masses_by_direction_mₑ": {"in the ab plane": 0.27, "along c": 0.28}, "electron_density_of_states_mass_mₑ": 0.27, "effective_density_of_conduction_states_at_300_K_per_cm3": 3.4e+18, "conduction_bottom_at": "Γ", "distance_to_the_next_conduction_band_eV": 2.72, "hole_mass_mₑ": 2.2, "hole_masses_by_direction_mₑ": {"in the ab plane": 1.5, "along c": "over 50"}, "hole_density_of_states_mass_mₑ": 7.0, "effective_density_of_valence_states_at_300_K_per_cm3": 4.6e+20, "valence_top_at": "Z", "distance_to_the_next_valence_band_eV": 0.0}, "ground_state": {"method": "r²SCAN", "program": "dft", "energy_above_hull_meV_per_atom": 0, "magnetic_order": "none"}, "notes_on_the_results": {"notes": ["The valence band comes within 0.02 eV of its top at Γ too.", "Holes, whose edge lies at Z: 1.48 mₑ in the ab plane and 61 along c, with a harmonic mean of 2.19. Their band comes within 0.02 eV of that edge at Γ, where the gap counts as direct. Their density-of-states mass, with all bands and valleys, is 6.99 mₑ. Two bands meet at the edge."]}, "run_times": {"this_property": ["r²SCAN single point with band energies, 6 runs (28 atoms, 36 k-points): from 14 s (bands at 29 k-points) to 68 s (bands at 320 k-points) on 16 vCPUs (AMD EPYC), summing to 4.2 min.", "r²SCAN single point with band energies (28 atoms, 36 k-points, bands at 1 k-point): 20 s on 4 vCPUs (AMD EPYC).", "BoltzTraP2, band interpolation and Boltzmann transport (28 atoms, 7 bands, 368 irreducible k-points): 14 s on 4 vCPUs (Intel Xeon).", "Together these used 69 vCPU-minutes."]}}